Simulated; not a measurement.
{"formula": "RbErP2Se7", "space_group": "C2", "property": "effective masses", "method": {"name": "r²SCAN+rVV10 without spin–orbit coupling or phonons, as the bare bands' conductivity masses, averaged over each edge's carriers at 300 K", "program": "Our DFT code and BoltzTraP2 26.3.1", "known_error": "We have no test with 4f electrons in the core, and in our tests against HSE06 with spin–orbit coupling, r²SCAN's mean masses were 8% off for the electrons of 12 semiconductors and 13% off for the holes of nine, which were mostly too light."}, "notes": ["A carrier's mass is the harmonic mean over directions.", "The distance to the next band is the least at one k-point, among the states within 0.1 eV of the edge.", "Real 4f levels, which are left out, can lie within the gap, and then take the place of a band edge.", "The remaining notes are on the crystal's structure and ground state.", "Er is calculated as trivalent, with its 4f electrons held in the core, so their moment and levels are left out. Its PAW file is pslibrary's, regenerated with an added f projector that was set by agreement with VASP.", "The gap in r²SCAN+rVV10 is typically 20 to 30% too narrow, by our tests."], "caution": "The crystal's structure or ground state is in some doubt; see the notes after the results.", "structure": {"cell": {"a": 9.314, "b": 10.472, "c": 6.933, "beta": 102.22}, "sites": [["Rb", "2a", 0, 0, 0], ["Er", "2b", 0, 0.4968, 0.5], ["P", "4c", 0.2001, 0.1443, 0.5954], ["Se", "2b", 0, 0.0106, 0.5], ["Se", "4c", 0.145, 0.3066, 0.7647], ["Se", "4c", 0.1562, 0.5188, 0.198], ["Se", "4c", 0.2119, 0.6822, 0.6661]], "relaxed_in": "r²SCAN+rVV10", "starting_structure": "a calculated one from the Open Quantum Materials Database"}, "values": {"electron_mass_mₑ": 0.55, "electron_masses_by_direction_mₑ": {"at 6° from the normal to the bc plane": 0.31, "along b": 0.51, "at 6° from c": 3.0}, "electron_density_of_states_mass_mₑ": 1.1, "effective_density_of_conduction_states_at_300_K_per_cm3": 3e+19, "conduction_bottom_at": "Γ", "distance_to_the_next_conduction_band_eV": 0.5, "hole_mass_mₑ": 1.3, "hole_masses_by_direction_mₑ": {"at 4° from [101]": 0.6, "along b": 2.1, "at 13° from [10−1]": 11}, "hole_density_of_states_mass_mₑ": 2.5, "effective_density_of_valence_states_at_300_K_per_cm3": 1e+20, "valence_top_at": "Γ", "distance_to_the_next_valence_band_eV": 0.11}, "ground_state": {"method": "r²SCAN+rVV10", "program": "our DFT code", "energy_above_hull_meV_per_atom": 7, "magnetic_order_without_4f_moments": "none"}, "notes_on_the_results": {"notes": ["The remaining notes are on the crystal's structure and ground state.", "The crystal's relaxation moved far from the starting structure."]}, "run_times": {"this_property": ["Our DFT code, r²SCAN+rVV10 single point with band energies, 6 runs (11 atoms, 36 k-points): from 25 s (bands at 52 k-points) to 74 s (bands at 320 k-points) on 16 vCPUs (Intel Xeon), summing to 5.0 min.", "Our DFT code, r²SCAN+rVV10 single point with band energies (11 atoms, 36 k-points, bands at 1 k-point): 19 s on 4 vCPUs (Intel Xeon).", "BoltzTraP2, band interpolation and Boltzmann transport (11 atoms, 6 bands, 777 irreducible k-points): 33 s on 4 vCPUs (AMD EPYC).", "Together these used 84 vCPU-minutes."]}}